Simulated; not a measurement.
{"formula": "Cs4Re6S13", "space_group": "C2/c", "property": "orbital make-up of the electronic states", "method": {"name": "r²SCAN+rVV10, with Löwdin's projections of the states", "program": "our DFT code", "known_error": "In our tests on 61 crystals, our DFT code and VASP agreed within 0.05 eV on a centre and 1 point on a share nine times in ten, but another choice of orbitals often changes a share by 10 to 60% of itself, and typically moves a centre by 0.1 eV, or by 0.3 for an early metal's d and 0.7 for a metal's p."}, "notes": ["Our DFT code projects the states on free atoms' orbitals, made orthogonal by Löwdin's method, and our own script averages over energy, so counts and shares are approximate.", "A shell's centre is the mean energy of the middle 80% of its filled states, over all its element's atoms, and its marks are the means around their 10% and 90% points. Its count includes its share of the bonds, so a formally empty shell has one too.", "Energies are from the valence-band top, and states are counted down to −12 eV, or −17 for Cs 5p and S 3p. A shell may have gaps between its marks, so its centre is a mean and needn't be a level. Weight in a distant band can pull a mark far out, and the centre too.", "The shares of the highest filled and the lowest empty state are means over any states that are degenerate with them. Those within 0.3 eV can differ, since a flatter band nearby can outweigh that state.", "The rest of the states lies in shells that aren't named, such as most elements' outer s, or in no orbital, as between the atoms. Most metals' empty p shells aren't projected on, so their neighbours' counts and shares take in part of that weight.", "The empty d shell of Cs isn't projected on, so the other atoms' shares take in part of that weight.", "These states are calculated without spin–orbit coupling, which would split Cs 5p and Re 5d.", "The remaining notes are on the crystal's structure and ground state.", "The gap in r²SCAN+rVV10 is typically 20 to 30% too narrow, by our tests."], "values": {"filled_shells": {"Cs 5p": {"electrons_per_atom": 6.0, "centre_eV": -8.63, "lower_mark_eV": -9.1, "upper_mark_eV": -7.8}, "Re 5d": {"electrons_per_atom": 5.5, "centre_eV": -3.52, "lower_mark_eV": -6.3, "upper_mark_eV": -1.0}, "S 3p": {"electrons_per_atom": 4.6, "centre_eV": -3.38, "lower_mark_eV": -6.3, "upper_mark_eV": -0.8}}, "shares_within_0.3_eV_of_the_valence_band_top_percent": {"S 3p": 82, "Re 5d": 14, "the rest": 4}, "shares_within_0.3_eV_of_the_conduction_band_bottom_percent": {"Re 5d": 53, "S 3p": 34, "the rest": 12}, "shares_of_the_highest_filled_state_percent": {"S 3p": 80, "Re 5d": 16, "the rest": 4}, "shares_of_the_lowest_empty_state_percent": {"Re 5d": 47, "S 3p": 38, "the rest": 15}}, "structure": {"cell": {"a": 9.989, "b": 17.112, "c": 13.626, "beta": 100.75}, "sites": [["Cs", "8f", 0.2033, 0.0194, 0.2769], ["Cs", "8f", 0.2184, 0.3781, 0.419], ["Re", "8f", 0.1326, 0.2153, 0.079], ["Re", "8f", 0.1415, 0.2048, 0.89], ["Re", "8f", 0.1511, 0.3422, 0.9773], ["S", "4e", 0, 0.8609, 0.25], ["S", "8f", 0.0077, 0.464, 0.937], ["S", "8f", 0.0418, 0.1799, 0.3268], ["S", "8f", 0.0482, 0.2614, 0.5518], ["S", "8f", 0.1319, 0.0899, 0.9946], ["S", "8f", 0.1481, 0.3431, 0.1535], ["S", "8f", 0.1659, 0.3235, 0.8043]], "relaxed_in": "r²SCAN+rVV10", "starting_structure": "a measured one from the Crystallography Open Database"}, "ground_state": {"method": "r²SCAN+rVV10", "program": "our DFT code", "energy_above_hull_meV_per_atom": 0, "magnetic_order": "none"}, "notes_on_the_results": {"notes": ["The highest energy at which Cs 5p holds most of the states is −8.24 eV, and the next band begins 1.15 eV above that."]}, "run_times": {"this_property": ["Our DFT code, r²SCAN+rVV10 single point with density of states (46 atoms, 3×3×3 k-mesh, 245-point k-mesh for the density of states): 6.1 min on 16 vCPUs (AMD EPYC)."]}}